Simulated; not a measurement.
{"material": "amorphous Hf₆₂Si₃₈ oxynitride with 11% N", "nominal_atomic_percent": {"Hf": 21.41, "N": 7.2, "O": 58.27, "Si": 13.12}, "how_its_cells_were_made": "The learned potential PET-MAD-S 1.6 cooled 6 melts of about 101 atoms (starting temperature 4200 to 4500 K) at 92 to 99 K/ps, with its pressure corrected to DFT's, to 45% of their starting temperature, and then to 300 K in a few ps. VASP, in r²SCAN+rVV10 without spin, then relaxed each glass's atoms and volume at 0 K. Springs kept the hot anions from pairing. So fast a quench leaves more disorder than a real glass has, and the composition may really crystallise or unmix.", "cell": "Number 3 of 6. One cell's values scatter about the glass's.", "atoms_in_the_cell": {"Hf": 22, "N": 8, "O": 60, "Si": 14}, "structure": {"method": "A learned potential's quench, last relaxed in r²SCAN+rVV10 by our DFT code.", "cubic_cell_side_angstrom": 11.123, "positions_angstrom": {"Hf": [[9.65, 6.0, 9.78], [6.64, 1.93, 4.05], [8.63, 3.04, 10.09], [0.74, 6.61, 7.46], [2.04, 1.44, 1.44], [5.0, 2.48, 10.67], [5.79, 1.53, 7.58], [4.05, 7.52, 1.26], [9.76, 2.55, 2.72], [10.63, 0.68, 10.7], [0.17, 10.33, 2.76], [9.03, 8.72, 0.8], [0.79, 8.9, 10.73], [6.66, 5.5, 0.05], [3.63, 4.66, 3.89], [1.22, 3.87, 9.82], [4.93, 10.79, 1.71], [0.36, 6.57, 1.77], [6.32, 8.22, 9.84], [8.18, 10.38, 3.71], [7.92, 6.75, 7.14], [8.02, 6.67, 3.24]], "N": [[7.14, 8.5, 7.89], [5.24, 3.39, 3.6], [6.49, 5.79, 2.25], [2.8, 10.24, 7.37], [3.74, 1.62, 6.47], [6.25, 3.93, 9.59], [3.57, 5.65, 2.01], [10.5, 7.32, 10.98]], "O": [[8.05, 6.8, 5.17], [1.11, 2.08, 10.88], [1.15, 8.38, 8.68], [3.28, 3.84, 10.85], [5.12, 9.24, 0.56], [4.15, 8.89, 2.9], [7.59, 7.43, 0.36], [0.15, 5.51, 5.92], [4.59, 8.99, 9.07], [9.91, 1.18, 6.33], [3.69, 10.52, 4.98], [7.44, 9.8, 10.63], [4.52, 8.26, 6.48], [0.07, 10.08, 7.07], [3.05, 0.01, 2.65], [3.86, 1.09, 0.6], [10.09, 9.86, 10.6], [6.25, 0.04, 3.31], [8.06, 2.42, 8.15], [5.58, 10.57, 7.17], [5.12, 6.1, 7.85], [6.76, 1.73, 5.92], [8.56, 4.78, 11.11], [2.08, 3.97, 4.92], [2.11, 3.55, 8.06], [0.75, 5.73, 9.16], [10.28, 3.95, 9.48], [10.91, 8.54, 1.92], [7.25, 4.87, 7.13], [5.97, 3.64, 0.97], [7.54, 6.4, 9.32], [9.79, 6.8, 7.88], [0.33, 1.3, 2.69], [9.38, 10.57, 1.96], [8.05, 11.08, 7.78], [2.16, 7.86, 0.72], [8.03, 8.59, 2.75], [1.16, 5.88, 3.47], [4.06, 2.08, 8.94], [10.27, 1.35, 8.85], [10.25, 10.41, 4.58], [2.63, 6.57, 7.02], [4.9, 3.63, 7.27], [1.11, 10.69, 9.52], [1.32, 0.59, 5.54], [8.59, 1.26, 3.76], [1.58, 9.29, 3.8], [1.21, 4.96, 0.61], [4.41, 5.94, 5.19], [7.62, 9.85, 5.51], [10.68, 3.8, 3.89], [9.81, 2.45, 0.72], [6.11, 0.89, 9.54], [8.51, 1.0, 10.53], [7.75, 3.43, 2.93], [2.54, 3.25, 2.19], [5.09, 6.76, 10.79], [9.69, 6.13, 2.39], [6.37, 0.83, 0.83], [1.0, 10.73, 0.88]], "Si": [[9.09, 1.23, 7.73], [4.17, 6.67, 6.61], [4.32, 9.45, 7.57], [6.3, 4.15, 2.51], [5.96, 4.67, 8.06], [7.18, 9.9, 7.05], [3.45, 2.81, 7.6], [0.69, 4.76, 4.59], [1.32, 9.92, 8.12], [3.07, 9.82, 3.68], [2.73, 4.5, 1.14], [2.85, 0.28, 6.07], [10.95, 0.02, 5.86], [7.12, 0.24, 10.64]]}}, "density": {"method": "The volume that VASP's r²SCAN+rVV10 gave after the learned potential's quench.", "known_error": "It was 4% from the measured density (root mean square) in 45 oxide glasses and dense films.", "g_per_cm3": 6.51}, "thermal_conductivity": {"method": "Calculated by the harmonic theory of Allen and Feldman, in r²SCAN+rVV10 without spin, by our plane-wave PAW DFT code. That relaxed the cell's atoms again at its volume, to 0.003 eV/Å, and found its force constants by perturbation theory, at 500 eV and Γ. They were interpolated to 4×4×4 wavevectors, with the long-ranged forces of the Born charges. A mode's diffusivity sums its couplings to the others by the heat flux, and we gave that sum's delta function a Gaussian's standard deviation of 1.2 meV, which is four spacings of the lower half of the modes. The modes have Bose–Einstein statistics, and the structure is frozen at every temperature. Anharmonicity, the long free paths of sound waves, any electrons' heat and a film's interfaces are left out.", "known_error": "It usually reads low, and it failed its check on films. For about 55 bulk oxide glasses at room temperature, it gave a median 0.8 of the measured value, and 0.65 to 1.1 for eight in ten. About a quarter of those were measured as diffusivities, which we multiplied by our own heat capacities. For 19 oxide and nitride films the median was 0.8 too, but that range was 0.5 to 1.6, and it predicted the changes between one laboratory's films no better than assuming none. In–Zn and In–Ga–Zn oxides read 0.45 to 0.75, and no oxide of Hf or Zr could be checked. Other temperatures are nearly unchecked, and the cold values can be much lower still, as Si₃N₄'s was at 100 K.", "at_300_k_w_per_m_k": 0.643, "along_x_y_and_z_at_300_k_w_per_m_k": [0.649, 0.664, 0.617], "by_temperature_w_per_m_k": {"100 K": 0.329, "150 K": 0.445, "200 K": 0.531, "250 K": 0.595, "300 K": 0.643, "400 K": 0.707, "500 K": 0.745, "600 K": 0.768}}, "dielectric_response": {"method": "Perturbation theory in r²SCAN+rVV10 by our DFT code, on a shifted 2×2×2 mesh, with the ions' part from the harmonic modes at Γ. One soft mode can dominate that part in a cell.", "known_error": "These weren't themselves checked against measurements. In 356 oxide cells both constants were a median 2% above those of a method in VASP, whose static constant erred by about 25% against measured oxides. That one was 1.6 to 1.8 times too high for five of nine films with much La or Zr, and only 0.4 to 0.6 of the four highest measured constants, those of Nb₂O₅, SrTa₂O₆, LaLuO₃ and a bismuth borate.", "electronic_dielectric_constant": 3.63, "static_dielectric_constant": 11.9, "mean_born_charges_e": {"Hf": 4.7, "N": -2.56, "O": -2.18, "Si": 3.44}}, "run_times": ["r²SCAN+rVV10 relaxation, perturbation theory with a field and Allen–Feldman sums in our DFT code (104 atoms): 763 s on 16 vCPUs (AMD EPYC)."]}